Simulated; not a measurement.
{"series": "dissociative adsorption, as the cover of the other sites changes (reaction: Si₃H₈(g) → Si₃H₇* + H*; crystal: Si; face: (001)-2×1; at neighbouring atoms of two dimers in one row (bare Si and bare Si))", "what_changes": "the cover of the other sites", "about": "These values are gathered from the members' own records, and the series may have further members that aren't given here. A pair of members is compared in the methods that have both. The methods disagree on it if two put it in opposite orders, each by more than any stated margin, and it's otherwise too close to tell if one is within that margin. Signs are counted likewise. A percentage is null where the mean size is within the margin. Agreement between methods doesn't show that they're right.", "quantities": [{"quantity": "the barrier from the lowest earlier minimum on the surface to the saddle, in eV", "methods_and_checks": ["Plane-wave PAW DFT on slabs in the DFT code, with no zero-point terms. A learned potential proposed the structures, r²SCAN+rVV10 converged them, and any other method is a single point on those. This sort of step missed our check against measurements. Against 3 measured activation energies of hydrides' and HCl's sticking on Si(001) and Ge(001), with zero-point terms added and the lowest of our mechanisms for each, r²SCAN+rVV10 was off by 0.33 eV on average (98% of their mean size), and too low in each. On the same structures the error was 0.26 eV (77%) in HSE06-D3(BJ), 0.21 eV (62%) in rev-vdW-DF2, 0.19 eV (57%) in RPBE. An apparent activation energy of sticking is only a rough measure of the saddle's energy from the gas. RPBE has no dispersion term, so can put a state that dispersion binds, as it does a large adsorbed molecule, far too high. The methods' agreement is therefore also counted without it."], "members": [{"member": "H", "r²SCAN+rVV10": 0.02, "HSE06-D3(BJ)": 0.03, "rev-vdW-DF2": 0.03, "RPBE": 0.07}, {"member": "none", "note": "Its own record lists a doubt.", "r²SCAN+rVV10": 0.28, "HSE06-D3(BJ)": 0.32, "rev-vdW-DF2": 0.28, "RPBE": 0.27}], "agreement": {"margin": 0.03, "all methods but RPBE": {"on_each_member's_sign": {"agree": 1, "disagree": 0, "too_close_to_tell": 1}, "on_each_pair's_order": {"agree": 1, "disagree": 0}}, "all methods": {"on_each_member's_sign": {"agree": 1, "disagree": 0, "too_close_to_tell": 1}, "on_each_pair's_order": {"agree": 1, "disagree": 0}}, "HSE06-D3(BJ) against r²SCAN+rVV10": {"on_each_member's_sign": {"agree": 1, "disagree": 0, "too_close_to_tell": 1}, "on_each_pair's_order": {"agree": 1, "disagree": 0}, "mean_difference": 0.025, "mean_absolute_difference_as_percent_of_the_mean_size": 16.7, "mean_absolute_difference_in_changes_between_members_as_percent_of_their_mean_size": 11.5}, "rev-vdW-DF2 against r²SCAN+rVV10": {"on_each_member's_sign": {"agree": 1, "disagree": 0, "too_close_to_tell": 1}, "on_each_pair's_order": {"agree": 1, "disagree": 0}, "mean_difference": 0.005, "mean_absolute_difference_as_percent_of_the_mean_size": 3.3, "mean_absolute_difference_in_changes_between_members_as_percent_of_their_mean_size": 3.8}, "RPBE against r²SCAN+rVV10": {"on_each_member's_sign": {"agree": 1, "disagree": 0, "too_close_to_tell": 1}, "on_each_pair's_order": {"agree": 1, "disagree": 0}, "mean_difference": 0.02, "mean_absolute_difference_as_percent_of_the_mean_size": 20.0, "mean_absolute_difference_in_changes_between_members_as_percent_of_their_mean_size": 23.1}}}, {"quantity": "the largest rise on the whole way from the reactants to the products, any desorption included, in eV", "methods_and_checks": ["Plane-wave PAW DFT on slabs in the DFT code, with no zero-point terms. A learned potential proposed the structures, r²SCAN+rVV10 converged them, and any other method is a single point on those. This sort of step missed our check against measurements. Against 3 measured activation energies of hydrides' and HCl's sticking on Si(001) and Ge(001), with zero-point terms added and the lowest of our mechanisms for each, r²SCAN+rVV10 was off by 0.33 eV on average (98% of their mean size), and too low in each. On the same structures the error was 0.26 eV (77%) in HSE06-D3(BJ), 0.21 eV (62%) in rev-vdW-DF2, 0.19 eV (57%) in RPBE. An apparent activation energy of sticking is only a rough measure of the saddle's energy from the gas. RPBE has no dispersion term, so can put a state that dispersion binds, as it does a large adsorbed molecule, far too high. The methods' agreement is therefore also counted without it."], "members": [{"member": "H", "r²SCAN+rVV10": 0.02, "HSE06-D3(BJ)": 0.03, "rev-vdW-DF2": 0.03, "RPBE": 0.38}, {"member": "none", "note": "Its own record lists a doubt.", "r²SCAN+rVV10": 0.28, "HSE06-D3(BJ)": 0.32, "rev-vdW-DF2": 0.28, "RPBE": 0.45}], "agreement": {"margin": 0.03, "all methods but RPBE": {"on_each_member's_sign": {"agree": 1, "disagree": 0, "too_close_to_tell": 1}, "on_each_pair's_order": {"agree": 1, "disagree": 0}}, "all methods": {"on_each_member's_sign": {"agree": 1, "disagree": 0, "too_close_to_tell": 1}, "on_each_pair's_order": {"agree": 1, "disagree": 0}}, "HSE06-D3(BJ) against r²SCAN+rVV10": {"on_each_member's_sign": {"agree": 1, "disagree": 0, "too_close_to_tell": 1}, "on_each_pair's_order": {"agree": 1, "disagree": 0}, "mean_difference": 0.025, "mean_absolute_difference_as_percent_of_the_mean_size": 16.7, "mean_absolute_difference_in_changes_between_members_as_percent_of_their_mean_size": 11.5}, "rev-vdW-DF2 against r²SCAN+rVV10": {"on_each_member's_sign": {"agree": 1, "disagree": 0, "too_close_to_tell": 1}, "on_each_pair's_order": {"agree": 1, "disagree": 0}, "mean_difference": 0.005, "mean_absolute_difference_as_percent_of_the_mean_size": 3.3, "mean_absolute_difference_in_changes_between_members_as_percent_of_their_mean_size": 3.8}, "RPBE against r²SCAN+rVV10": {"on_each_member's_sign": {"agree": 1, "disagree": 0, "too_close_to_tell": 1}, "on_each_pair's_order": {"agree": 1, "disagree": 0}, "mean_difference": 0.265, "mean_absolute_difference_as_percent_of_the_mean_size": 176.7, "mean_absolute_difference_in_changes_between_members_as_percent_of_their_mean_size": 73.1}}}, {"quantity": "the saddle's energy from the gas, in eV", "methods_and_checks": ["Plane-wave PAW DFT on slabs in the DFT code, with no zero-point terms. A learned potential proposed the structures, r²SCAN+rVV10 converged them, and any other method is a single point on those. This sort of step missed our check against measurements. Against 3 measured activation energies of hydrides' and HCl's sticking on Si(001) and Ge(001), with zero-point terms added and the lowest of our mechanisms for each, r²SCAN+rVV10 was off by 0.33 eV on average (98% of their mean size), and too low in each. On the same structures the error was 0.26 eV (77%) in HSE06-D3(BJ), 0.21 eV (62%) in rev-vdW-DF2, 0.19 eV (57%) in RPBE. An apparent activation energy of sticking is only a rough measure of the saddle's energy from the gas. RPBE has no dispersion term, so can put a state that dispersion binds, as it does a large adsorbed molecule, far too high. The methods' agreement is therefore also counted without it."], "members": [{"member": "H", "r²SCAN+rVV10": -0.55, "HSE06-D3(BJ)": -0.84, "rev-vdW-DF2": -0.74, "RPBE": 0.38}, {"member": "none", "note": "Its own record lists a doubt.", "r²SCAN+rVV10": -0.49, "HSE06-D3(BJ)": -0.72, "rev-vdW-DF2": -0.5, "RPBE": 0.45}], "agreement": {"margin": 0.03, "all methods but RPBE": {"on_each_member's_sign": {"agree": 2, "disagree": 0}, "on_each_pair's_order": {"agree": 1, "disagree": 0}}, "all methods": {"on_each_member's_sign": {"agree": 0, "disagree": 2}, "on_each_pair's_order": {"agree": 1, "disagree": 0}}, "HSE06-D3(BJ) against r²SCAN+rVV10": {"on_each_member's_sign": {"agree": 2, "disagree": 0}, "on_each_pair's_order": {"agree": 1, "disagree": 0}, "mean_difference": -0.26, "mean_absolute_difference_as_percent_of_the_mean_size": 50.0, "mean_absolute_difference_in_changes_between_members_as_percent_of_their_mean_size": 100.0}, "rev-vdW-DF2 against r²SCAN+rVV10": {"on_each_member's_sign": {"agree": 2, "disagree": 0}, "on_each_pair's_order": {"agree": 1, "disagree": 0}, "mean_difference": -0.1, "mean_absolute_difference_as_percent_of_the_mean_size": 19.2, "mean_absolute_difference_in_changes_between_members_as_percent_of_their_mean_size": 300.0}, "RPBE against r²SCAN+rVV10": {"on_each_member's_sign": {"agree": 0, "disagree": 2}, "on_each_pair's_order": {"agree": 1, "disagree": 0}, "mean_difference": 0.935, "mean_absolute_difference_as_percent_of_the_mean_size": 179.8, "mean_absolute_difference_in_changes_between_members_as_percent_of_their_mean_size": 16.7}}}, {"quantity": "the adsorption energy, in eV", "methods_and_checks": ["Plane-wave PAW DFT on slabs in the DFT code, with no zero-point terms. A learned potential proposed the structures, r²SCAN+rVV10 converged them, and any other method is a single point on those. This sort of step missed our check against measurements. Against 3 measured activation energies of hydrides' and HCl's sticking on Si(001) and Ge(001), with zero-point terms added and the lowest of our mechanisms for each, r²SCAN+rVV10 was off by 0.33 eV on average (98% of their mean size), and too low in each. On the same structures the error was 0.26 eV (77%) in HSE06-D3(BJ), 0.21 eV (62%) in rev-vdW-DF2, 0.19 eV (57%) in RPBE. An apparent activation energy of sticking is only a rough measure of the saddle's energy from the gas. RPBE has no dispersion term, so can put a state that dispersion binds, as it does a large adsorbed molecule, far too high. The methods' agreement is therefore also counted without it."], "members": [{"member": "H", "r²SCAN+rVV10": -0.56, "HSE06-D3(BJ)": -0.87, "rev-vdW-DF2": -0.77, "RPBE": 0.31}, {"member": "none", "note": "Its own record lists a doubt.", "r²SCAN+rVV10": -0.78, "HSE06-D3(BJ)": -1.04, "rev-vdW-DF2": -0.78, "RPBE": 0.18}], "agreement": {"margin": 0.03, "all methods but RPBE": {"on_each_member's_sign": {"agree": 2, "disagree": 0}, "on_each_pair's_order": {"agree": 0, "disagree": 0, "too_close_to_tell": 1}}, "all methods": {"on_each_member's_sign": {"agree": 0, "disagree": 2}, "on_each_pair's_order": {"agree": 0, "disagree": 0, "too_close_to_tell": 1}}, "HSE06-D3(BJ) against r²SCAN+rVV10": {"on_each_member's_sign": {"agree": 2, "disagree": 0}, "on_each_pair's_order": {"agree": 1, "disagree": 0}, "mean_difference": -0.285, "mean_absolute_difference_as_percent_of_the_mean_size": 42.5, "mean_absolute_difference_in_changes_between_members_as_percent_of_their_mean_size": 22.7}, "rev-vdW-DF2 against r²SCAN+rVV10": {"on_each_member's_sign": {"agree": 2, "disagree": 0}, "on_each_pair's_order": {"agree": 0, "disagree": 0, "too_close_to_tell": 1}, "mean_difference": -0.105, "mean_absolute_difference_as_percent_of_the_mean_size": 15.7, "mean_absolute_difference_in_changes_between_members_as_percent_of_their_mean_size": 95.5}, "RPBE against r²SCAN+rVV10": {"on_each_member's_sign": {"agree": 0, "disagree": 2}, "on_each_pair's_order": {"agree": 1, "disagree": 0}, "mean_difference": 0.915, "mean_absolute_difference_as_percent_of_the_mean_size": 136.6, "mean_absolute_difference_in_changes_between_members_as_percent_of_their_mean_size": 40.9}}}, {"quantity": "the reaction energy, in eV", "methods_and_checks": ["Plane-wave PAW DFT on slabs in the DFT code, with no zero-point terms. A learned potential proposed the structures, r²SCAN+rVV10 converged them, and any other method is a single point on those. This sort of step missed our check against measurements. Against 3 measured activation energies of hydrides' and HCl's sticking on Si(001) and Ge(001), with zero-point terms added and the lowest of our mechanisms for each, r²SCAN+rVV10 was off by 0.33 eV on average (98% of their mean size), and too low in each. On the same structures the error was 0.26 eV (77%) in HSE06-D3(BJ), 0.21 eV (62%) in rev-vdW-DF2, 0.19 eV (57%) in RPBE. An apparent activation energy of sticking is only a rough measure of the saddle's energy from the gas. RPBE has no dispersion term, so can put a state that dispersion binds, as it does a large adsorbed molecule, far too high. The methods' agreement is therefore also counted without it."], "members": [{"member": "H", "r²SCAN+rVV10": -2.65, "HSE06-D3(BJ)": -2.91, "rev-vdW-DF2": -2.64, "RPBE": -1.76}, {"member": "none", "note": "Its own record lists a doubt.", "r²SCAN+rVV10": -2.54, "HSE06-D3(BJ)": -2.65, "rev-vdW-DF2": -2.13, "RPBE": -1.36}], "agreement": {"margin": 0.03, "all methods but RPBE": {"on_each_member's_sign": {"agree": 2, "disagree": 0}, "on_each_pair's_order": {"agree": 1, "disagree": 0}}, "all methods": {"on_each_member's_sign": {"agree": 2, "disagree": 0}, "on_each_pair's_order": {"agree": 1, "disagree": 0}}, "HSE06-D3(BJ) against r²SCAN+rVV10": {"on_each_member's_sign": {"agree": 2, "disagree": 0}, "on_each_pair's_order": {"agree": 1, "disagree": 0}, "mean_difference": -0.185, "mean_absolute_difference_as_percent_of_the_mean_size": 7.1, "mean_absolute_difference_in_changes_between_members_as_percent_of_their_mean_size": 136.4}, "rev-vdW-DF2 against r²SCAN+rVV10": {"on_each_member's_sign": {"agree": 2, "disagree": 0}, "on_each_pair's_order": {"agree": 1, "disagree": 0}, "mean_difference": 0.21, "mean_absolute_difference_as_percent_of_the_mean_size": 8.1, "mean_absolute_difference_in_changes_between_members_as_percent_of_their_mean_size": 363.6}, "RPBE against r²SCAN+rVV10": {"on_each_member's_sign": {"agree": 2, "disagree": 0}, "on_each_pair's_order": {"agree": 1, "disagree": 0}, "mean_difference": 1.03, "mean_absolute_difference_as_percent_of_the_mean_size": 39.9, "mean_absolute_difference_in_changes_between_members_as_percent_of_their_mean_size": 263.6}}}]}